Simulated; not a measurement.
{"formula": "Sr2NiPt4Si3", "space_group": "P-4m2", "property": "magnetic ground state among collinear orders", "method": {"name": "r²SCAN", "program": "dft", "known_error": "On metals of V to Ni other than oxides and halides in our tests, it told rightly whether a magnet has a net moment or is an antiferromagnet in 82 of 96, made strong magnets' net moments 14% too large on average, and gave moments to 13 of 22 that have no magnetic order. Its competing phases and elements may have used any of our builds. Put on one zero, their energies agreed within 0.13 meV per atom in nine of ten, but about one magnetic run in fifty ended in another state."}, "notes": ["The moments are spins alone, and a site's is that within a sphere whose radius is about 0.4 of its atom's shortest bond.", "A label such as Pt3 counts that element's sites, in the structure's order.", "The values with spin–orbit coupling rest on a further run, with no atom moved and the spins started along c. All the others leave it out.", "Plain r²SCAN's moments in the antiferromagnetic metals that we tested were about right where the measured ones are large, but 1 to 2 μB too high where those are about 2 μB or less. Plain r²SCAN also gives moments, small or large, to many metals that have no magnetic order."], "caution": "Some of these results are doubtful; see the notes after them.", "values": {"magnetic_order": "antiferromagnetic", "kind_of_order_is_decided_in_this_method": true, "net_moment_μB_per_formula_unit": 0.0, "site_moments_μB": {"Ni": [0.61, -0.61], "Pt3": [0.07, -0.07, 0.0]}, "with_spin_orbit": {"sizes_of_spin_moments_μB": {"Ni": 0.56}}, "without_it_on_the_same_k_points": {"sizes_of_spin_moments_μB": {"Ni": 0.59}}, "list_of_orders": [{"order": "the ground state's order (spins opposed in half of the Ni–Ni pairs at 4.29 Å and all at 9.87 Å)", "energy_meV_per_magnetic_atom": -4.9}, {"order": "spins opposed in none of the Ni–Ni pairs at 4.29 Å and all at 9.87 Å", "energy_meV_per_magnetic_atom": -0.7}, {"order": "parallel spins", "energy_meV_per_magnetic_atom": 0}, {"order": "spins opposed in half of the Ni–Ni pairs at 4.29 Å and none at 9.87 Å", "energy_meV_per_magnetic_atom": 2.4}]}, "structure": {"cell": {"a": 4.293, "c": 9.868}, "sites": [["Sr", "2g", 0, 0.5, 0.2428], ["Ni", "1a", 0, 0, 0], ["Pt", "1c", 0.5, 0.5, 0.5], ["Pt", "1d", 0, 0, 0.5], ["Pt", "2g", 0, 0.5, 0.8712], ["Si", "1b", 0.5, 0.5, 0], ["Si", "2g", 0, 0.5, 0.6261]], "relaxed_in": "r²SCAN", "starting_structure": "a calculated one from the Alexandria database"}, "ground_state": {"method": "r²SCAN", "program": "dft", "energy_above_hull_meV_per_atom": 103}, "notes_on_the_results": {"notes": ["By their coarse meshes of k-points, the list's energies can be several meV off.", "Spins are opposed in half of the Ni–Ni pairs at 4.29 Å and in all at 6.07 Å. The spins form alternating (101) layers, 3.9 Å apart.", "This is the lowest state found from nine collinear starts. The list's distances and energies, per Ni, are from rougher runs with fewer k-points, on the structure to which parallel spins first relaxed. With the two compared states relaxed and with the full k-points, this state lies 5.0 meV per Ni below parallel spins. The list leaves out further states, from +3.3 up.", "Parallel spins gain 5.7 meV per Ni by a distortion that changes the crystal's symmetry, to which an opposed order led, and the comparison allows for that.", "In its magnetic order, a distortion shifts atoms by up to 0.03 Å, which is averaged out in the structure that is given."]}}